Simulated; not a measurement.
{"formula": "CuScSb2S5", "space_group": "Cmc2_1", "property": "point defect", "of": {"defect": "Co on Sc's site"}, "method": {"name": "HSE06 supercell at one k-point, with the atoms held where r²SCAN+rVV10 left them after a search in PBEsol, and corrected for its size", "program": "VASP 6.6.1, with our DFT code for the band gap and the permittivities, and pydefect 0.10.1 for the correction", "known_error": "Twelve levels of V to Ni in five semiconductors, none an oxide or halide, lay 0.2 eV too near the valence band on average and up to 0.75."}, "notes": ["Charges from +2 to −2 were calculated, in a supercell of 54 atoms whose images lie 10.6 Å apart. There, at one mean-value k-point, away from Γ, VASP relaxed 26 defect structures with PBEsol, and then, with r²SCAN+rVV10, the best at each charge that the defect held. A relaxation stops, often at its first step in the second functional, once it is predicted to gain under 4 meV more in the first or 8 meV in the second, and that gain is counted. One that runs out of steps may have up to 50 meV left. The size correction (after Kumagai and Oba) uses a static permittivity of 13 to 40 by axis.", "An electron that might trap itself beside it wasn't sought.", "The remaining notes are on the crystal's structure and ground state.", "r²SCAN+rVV10 puts Cu's and Ag's filled d levels too high, so such a compound's gap is typically 0.6 to 1.1 eV too narrow, and can close."], "caution": "Some of these results are doubtful; see the notes after them.", "structure": {"cell": {"a": 3.777, "b": 17.925, "c": 11.718}, "sites": [["Cu", "4a", 0, 0.0737, 0], ["Sc", "4a", 0, 0.2997, 0.4495], ["Sb", "4a", 0, 0.3491, 0.7845], ["Sb", "4a", 0, 0.4123, 0.1866], ["S", "4a", 0, 0.0058, 0.163], ["S", "4a", 0, 0.1524, 0.4346], ["S", "4a", 0, 0.189, 0.0922], ["S", "4a", 0, 0.2115, 0.795], ["S", "4a", 0, 0.4412, 0.395]], "relaxed_in": "r²SCAN+rVV10", "starting_structure": "a calculated one from the Alexandria database"}, "values": {"stable_charges": null, "transition_levels": null}, "ground_state": {"method": "r²SCAN+rVV10", "program": "our DFT code", "energy_above_hull_meV_per_atom": 16, "magnetic_order": "none"}, "notes_on_the_results": {"notes": ["VASP then ran HSE06 on four of the defect's structures and on the perfect cell, with the atoms held. Those are the states that were stable in r²SCAN or might become so, with any other spin that lay lowest in PBEsol but that neither of the two could hold, and the hybrid hasn't tested any other charge. The valence-band top is the perfect cell's highest level, moved by r²SCAN's step from its k-point to the true top, and the gap of 1.6 eV is HSE06's by our DFT code. These values leave out spin–orbit coupling, which narrows the ground state's gap by 0.02 eV.", "Its levels in HSE06 aren't settled, since not every run finished soundly.", "Counting from the valence-band top, the study from r²SCAN+rVV10's energies, in the same gap, has (+1/0) at 0.28 eV; (0/−1) at 0.66 eV; (−1/−2) at 1.53 eV.", "These further numbers aren't settled. By HSE06's own states, at 0, −1 and −2, the charge is −1 throughout the gap."]}, "run_times": {"this_property": ["Our DFT code, r²SCAN single point, 2 runs (18 atoms): 16 s (24 k-points) and 47 s (120 k-points) on 4 vCPUs (AMD EPYC).", "Our DFT code, r²SCAN single point with band energies, 2 runs (18 atoms, 81 k-points): 16 s (bands at 16 k-points) and 26 s (bands at 86 k-points) on 16 vCPUs (AMD EPYC).", "Our DFT code, HSE06 single point with band energies (18 atoms, 60 k-points, bands at 2 k-points): 2.4 min on 32 vCPUs (Intel Xeon).", "Our DFT code, r²SCAN single point with band energies (18 atoms, 81 k-points, bands at 4 k-points): 25 s on 4 vCPUs (Intel Xeon).", "Our DFT code, r²SCAN DFPT Γ-point phonons, permittivity and Born charges with their ground state (18 atoms, 81 k-points, further k-points of its own for the field's response): 2.3 min on 16 vCPUs (Intel Xeon).", "pydefect, finite-size charge corrections, 36 runs: 1 to 3 s each on 4 vCPUs (AMD EPYC), summing to 82 s.", "Its runs, timed or not, include those on the perfect crystal, and the semilocal search for the defect's structures."]}}